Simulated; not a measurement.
{"formula": "V2O5", "space_group": "Pnma", "property": "infrared spectrum", "method": {"name": "r²SCAN+rVV10, from the harmonic vibrations at Γ and the Born charges, with the response to a field in r²SCAN", "program": "dft", "known_error": "In our tests of r²SCAN on 200 measured infrared and Raman lines of 41 crystals, half of the frequencies were within 1.6% and nine in ten within 7%, soft ones worst, but no intensity was compared with a measurement."}, "notes": ["By symmetry, the optical modes are 13Ag + 8B1g + 13B2g + 8B3g, seen in Raman spectra alone; 12B1u + 7B2u + 12B3u, seen in infrared spectra alone; and 8Au, seen in neither.", "Only a few kinds of bond are examined in naming a mode's motion, so it may also stretch others.", "The lines are at their harmonic, transverse frequencies. Stability away from Γ wasn't calculated. Intensities are areas, averaged over directions and for a mole of the formula as it's written. A relative one has the largest as 100, and is null where symmetry forbids the line. Brackets give the direction of the field that is absorbed. Only the main shares of the kinetic energy are given.", "The remaining notes are on the crystal's structure and ground state.", "A crystal with this formula and space group has been made, but this one began from another, predicted structure, and needn't have the same arrangement of atoms.", "In our tests on thirteen oxides of pentavalent V, the gap in r²SCAN was from 13% narrower than the measured one to 30% wider, and more often wider."], "caution": "The crystal's structure or ground state is in some doubt; see the notes after the results.", "structure": {"cell": {"a": 9.038, "b": 5.846, "c": 7.62}, "sites": [["V", "4c", 0.079, 0.25, 0.1822], ["V", "4c", 0.3211, 0.25, 0.8452], ["O", "4c", 0.192, 0.25, 0.7076], ["O", "4c", 0.2435, 0.25, 1.0592], ["O", "4c", 0.4378, 0.25, 0.4423], ["O", "8d", 0.0757, 0.4958, 0.316]], "relaxed_in": "r²SCAN+rVV10", "starting_structure": "a calculated one from the Materials Project"}, "values": {"infrared_active_lines": 31, "strongest_line_cm-1": 677, "its_intensity_km_per_mol": 4820, "total_intensity_km_per_mol": 9264, "highest_polar_longitudinal_frequency_cm-1": 1104, "lines": [{"frequency_cm-1": 43, "symmetry": "B3g", "relative_intensity": null, "raman_active": true, "kinetic_energy": "V 59%, O 41%"}, {"frequency_cm-1": 48, "symmetry": "B1g", "relative_intensity": null, "raman_active": true, "kinetic_energy": "V 51%, O 49%"}, {"frequency_cm-1": 50, "symmetry": "B1u (∥ c)", "relative_intensity": 0, "raman_active": false, "kinetic_energy": "O 73%, V 27%"}, {"frequency_cm-1": 53, "symmetry": "Ag", "relative_intensity": null, "raman_active": true, "kinetic_energy": "V 57%, O 43%"}, {"frequency_cm-1": 58, "symmetry": "B2g", "relative_intensity": null, "raman_active": true, "kinetic_energy": "O 54%, V 46%"}, {"frequency_cm-1": 67, "symmetry": "Au", "relative_intensity": null, "raman_active": false, "kinetic_energy": "O 54%, V 46%"}, {"frequency_cm-1": 72, "symmetry": "Ag", "relative_intensity": null, "raman_active": true, "kinetic_energy": "O 63%, V 37%"}, {"frequency_cm-1": 86, "symmetry": "B3u (∥ a)", "relative_intensity": 0, "raman_active": false, "kinetic_energy": "O 82%, V 18%"}, {"frequency_cm-1": 98, "symmetry": "B2u (∥ b)", "relative_intensity": 0, "raman_active": false, "kinetic_energy": "O 96%"}, {"frequency_cm-1": 99, "symmetry": "Au", "relative_intensity": null, "raman_active": false, "kinetic_energy": "O 83%, V 17%"}, {"frequency_cm-1": 113, "symmetry": "B2g", "relative_intensity": null, "raman_active": true, "kinetic_energy": "O 61%, V 39%"}, {"frequency_cm-1": 120, "symmetry": "Ag", "relative_intensity": null, "raman_active": true, "kinetic_energy": "O 60%, V 40%"}, {"frequency_cm-1": 120, "symmetry": "B1g", "relative_intensity": null, "raman_active": true, "kinetic_energy": "O 95%"}, {"frequency_cm-1": 122, "symmetry": "B3g", "relative_intensity": null, "raman_active": true, "kinetic_energy": "O 89%"}, {"frequency_cm-1": 129, "symmetry": "B3u (∥ a)", "relative_intensity": 0, "raman_active": false, "kinetic_energy": "O 61%, V 39%"}, {"frequency_cm-1": 134, "symmetry": "B3g", "relative_intensity": null, "raman_active": true, "kinetic_energy": "O 95%"}, {"frequency_cm-1": 137, "symmetry": "Au", "relative_intensity": null, "raman_active": false, "kinetic_energy": "O 87%"}, {"frequency_cm-1": 139, "symmetry": "B2g", "relative_intensity": null, "raman_active": true, "kinetic_energy": "V 52%, O 48%"}, {"frequency_cm-1": 142, "symmetry": "B1u (∥ c)", "relative_intensity": 0, "raman_active": false, "kinetic_energy": "V 58%, O 42%"}, {"frequency_cm-1": 157, "symmetry": "B1g", "relative_intensity": null, "raman_active": true, "kinetic_energy": "O 76%, V 24%"}, {"frequency_cm-1": 161, "symmetry": "B3u (∥ a)", "relative_intensity": 0, "raman_active": false, "kinetic_energy": "V 55%, O 45%"}, {"frequency_cm-1": 164, "symmetry": "B2g", "relative_intensity": null, "raman_active": true, "kinetic_energy": "O 63%, V 37%"}, {"frequency_cm-1": 164, "symmetry": "B2u (∥ b)", "relative_intensity": 0, "raman_active": false, "kinetic_energy": "O 88%"}, {"frequency_cm-1": 176, "symmetry": "B1u (∥ c)", "relative_intensity": 0, "raman_active": false, "kinetic_energy": "O 57%, V 43%"}, {"frequency_cm-1": 179, "symmetry": "Ag", "relative_intensity": null, "raman_active": true, "kinetic_energy": "O 51%, V 49%"}, {"frequency_cm-1": 226, "symmetry": "B3g", "relative_intensity": null, "raman_active": true, "kinetic_energy": "O 98%"}, {"frequency_cm-1": 227, "symmetry": "Au", "relative_intensity": null, "raman_active": false, "kinetic_energy": "O 95%"}, {"frequency_cm-1": 230, "symmetry": "B2u (∥ b)", "relative_intensity": 0, "raman_active": false, "kinetic_energy": "O 98%"}, {"frequency_cm-1": 242, "symmetry": "B1g", "relative_intensity": null, "raman_active": true, "kinetic_energy": "O 98%"}, {"frequency_cm-1": 251, "symmetry": "B1u (∥ c)", "relative_intensity": 0, "raman_active": false, "kinetic_energy": "O 78%, V 22%"}, {"frequency_cm-1": 260, "symmetry": "B2g", "relative_intensity": null, "raman_active": true, "kinetic_energy": "O 74%, V 26%"}, {"frequency_cm-1": 268, "symmetry": "Ag", "relative_intensity": null, "raman_active": true, "kinetic_energy": "O 76%, V 24%"}, {"frequency_cm-1": 278, "symmetry": "B3u (∥ a)", "relative_intensity": 0, "raman_active": false, "kinetic_energy": "O 73%, V 27%"}, {"frequency_cm-1": 283, "symmetry": "Au", "relative_intensity": null, "raman_active": false, "kinetic_energy": "O 90%"}, {"frequency_cm-1": 295, "symmetry": "Ag", "relative_intensity": null, "raman_active": true, "kinetic_energy": "O 92%"}, {"frequency_cm-1": 298, "symmetry": "B1u (∥ c)", "relative_intensity": 0, "raman_active": false, "kinetic_energy": "O 83%, V 17%"}, {"frequency_cm-1": 309, "symmetry": "B2u (∥ b)", "relative_intensity": 0, "raman_active": false, "kinetic_energy": "O 88%"}, {"frequency_cm-1": 309, "symmetry": "B2g", "relative_intensity": null, "raman_active": true, "kinetic_energy": "O 89%"}, {"frequency_cm-1": 318, "symmetry": "B3u (∥ a)", "relative_intensity": 0, "raman_active": false, "kinetic_energy": "O 89%"}, {"frequency_cm-1": 318, "symmetry": "B1g", "relative_intensity": null, "raman_active": true, "kinetic_energy": "O 90%"}, {"frequency_cm-1": 329, "symmetry": "B2u (∥ b)", "relative_intensity": 0, "raman_active": false, "kinetic_energy": "O 81%, V 19%"}, {"frequency_cm-1": 339, "symmetry": "B3g", "relative_intensity": null, "raman_active": true, "kinetic_energy": "O 88%"}, {"frequency_cm-1": 343, "symmetry": "B1g", "relative_intensity": null, "raman_active": true, "kinetic_energy": "O 86%"}, {"frequency_cm-1": 346, "symmetry": "B3g", "relative_intensity": null, "raman_active": true, "kinetic_energy": "O 81%, V 19%"}, {"frequency_cm-1": 348, "symmetry": "B2g", "relative_intensity": null, "raman_active": true, "kinetic_energy": "O 84%, V 16%"}, {"frequency_cm-1": 349, "symmetry": "Ag", "relative_intensity": null, "raman_active": true, "kinetic_energy": "O 80%, V 20%"}, {"frequency_cm-1": 351, "symmetry": "B1u (∥ c)", "relative_intensity": 0, "raman_active": false, "kinetic_energy": "O 89%"}, {"frequency_cm-1": 354, "symmetry": "B3u (∥ a)", "relative_intensity": 0, "raman_active": false, "kinetic_energy": "O 73%, V 27%"}, {"frequency_cm-1": 361, "symmetry": "Au", "relative_intensity": null, "raman_active": false, "kinetic_energy": "O 84%, V 16%"}, {"frequency_cm-1": 456, "symmetry": "B1u (∥ c)", "relative_intensity": 1, "raman_active": false, "kinetic_energy": "O 79%, V 21%"}, {"frequency_cm-1": 470, "symmetry": "Ag", "relative_intensity": null, "raman_active": true, "kinetic_energy": "O 77%, V 23%"}, {"frequency_cm-1": 488, "symmetry": "B3u (∥ a)", "relative_intensity": 0, "raman_active": false, "kinetic_energy": "O 55%, V 45%"}, {"frequency_cm-1": 489, "symmetry": "B2g", "relative_intensity": null, "raman_active": true, "kinetic_energy": "O 52%, V 48%"}, {"frequency_cm-1": 518, "symmetry": "B3u (∥ a)", "relative_intensity": 1, "raman_active": false, "kinetic_energy": "O 56%, V 44%"}, {"frequency_cm-1": 546, "symmetry": "B2g", "relative_intensity": null, "raman_active": true, "kinetic_energy": "O 59%, V 41%"}, {"frequency_cm-1": 575, "symmetry": "Ag", "relative_intensity": null, "raman_active": true, "kinetic_energy": "V 64%, O 36%"}, {"frequency_cm-1": 586, "symmetry": "B1u (∥ c)", "relative_intensity": 0, "raman_active": false, "kinetic_energy": "V 68%, O 32%"}, {"frequency_cm-1": 595, "symmetry": "B2u (∥ b)", "relative_intensity": 0, "raman_active": false, "kinetic_energy": "V 70%, O 30%", "motion": "stretches V–O"}, {"frequency_cm-1": 595, "symmetry": "Au", "relative_intensity": null, "raman_active": false, "kinetic_energy": "V 71%, O 29%", "motion": "stretches V–O"}, {"frequency_cm-1": 605, "symmetry": "B3g", "relative_intensity": null, "raman_active": true, "kinetic_energy": "V 67%, O 33%", "motion": "stretches V–O"}, {"frequency_cm-1": 614, "symmetry": "B1g", "relative_intensity": null, "raman_active": true, "kinetic_energy": "V 69%, O 31%", "motion": "stretches V–O"}, {"frequency_cm-1": 664, "symmetry": "Au", "relative_intensity": null, "raman_active": false, "kinetic_energy": "O 77%, V 23%", "motion": "stretches V–O"}, {"frequency_cm-1": 665, "symmetry": "B1g", "relative_intensity": null, "raman_active": true, "kinetic_energy": "O 76%, V 24%", "motion": "stretches V–O"}, {"frequency_cm-1": 677, "symmetry": "B2u (∥ b)", "relative_intensity": 100, "raman_active": false, "kinetic_energy": "O 76%, V 24%", "motion": "stretches V–O"}, {"frequency_cm-1": 677, "symmetry": "B3g", "relative_intensity": null, "raman_active": true, "kinetic_energy": "O 76%, V 24%", "motion": "stretches V–O"}, {"frequency_cm-1": 686, "symmetry": "B1u (∥ c)", "relative_intensity": 55, "raman_active": false, "kinetic_energy": "O 78%, V 22%", "motion": "stretches V–O"}, {"frequency_cm-1": 687, "symmetry": "Ag", "relative_intensity": null, "raman_active": true, "kinetic_energy": "O 78%, V 22%", "motion": "stretches V–O"}, {"frequency_cm-1": 883, "symmetry": "B3u (∥ a)", "relative_intensity": 22, "raman_active": false, "kinetic_energy": "O 81%, V 19%", "motion": "stretches V–O"}, {"frequency_cm-1": 893, "symmetry": "B2g", "relative_intensity": null, "raman_active": true, "kinetic_energy": "O 82%, V 18%", "motion": "stretches V–O"}, {"frequency_cm-1": 926, "symmetry": "B3u (∥ a)", "relative_intensity": 2, "raman_active": false, "kinetic_energy": "O 86%", "motion": "stretches V–O"}, {"frequency_cm-1": 938, "symmetry": "Ag", "relative_intensity": null, "raman_active": true, "kinetic_energy": "O 91%", "motion": "stretches V–O"}, {"frequency_cm-1": 944, "symmetry": "B2g", "relative_intensity": null, "raman_active": true, "kinetic_energy": "O 84%, V 16%", "motion": "stretches V–O"}, {"frequency_cm-1": 948, "symmetry": "B1u (∥ c)", "relative_intensity": 0, "raman_active": false, "kinetic_energy": "O 94%", "motion": "stretches V–O"}, {"frequency_cm-1": 1032, "symmetry": "Ag", "relative_intensity": null, "raman_active": true, "kinetic_energy": "O 78%, V 22%", "motion": "stretches V–O"}, {"frequency_cm-1": 1040, "symmetry": "B3u (∥ a)", "relative_intensity": 2, "raman_active": false, "kinetic_energy": "O 79%, V 21%", "motion": "stretches V–O"}, {"frequency_cm-1": 1044, "symmetry": "B2g", "relative_intensity": null, "raman_active": true, "kinetic_energy": "O 75%, V 25%", "motion": "stretches V–O"}, {"frequency_cm-1": 1053, "symmetry": "B1u (∥ c)", "relative_intensity": 1, "raman_active": false, "kinetic_energy": "O 75%, V 25%", "motion": "stretches V–O"}, {"frequency_cm-1": 1080, "symmetry": "Ag", "relative_intensity": null, "raman_active": true, "kinetic_energy": "O 76%, V 24%", "motion": "stretches V–O"}, {"frequency_cm-1": 1083, "symmetry": "B3u (∥ a)", "relative_intensity": 3, "raman_active": false, "kinetic_energy": "O 77%, V 23%", "motion": "stretches V–O"}, {"frequency_cm-1": 1087, "symmetry": "B1u (∥ c)", "relative_intensity": 3, "raman_active": false, "kinetic_energy": "O 76%, V 24%", "motion": "stretches V–O"}, {"frequency_cm-1": 1103, "symmetry": "B2g", "relative_intensity": null, "raman_active": true, "kinetic_energy": "O 76%, V 24%", "motion": "stretches V–O"}]}, "ground_state": {"method": "r²SCAN+rVV10", "program": "dft", "energy_above_hull_meV_per_atom": 55, "magnetic_order": "none"}, "notes_on_the_results": {"notes": ["The Born charges, as means over directions and each element's atoms, are 4.50 for V and −1.80 for O. A line's dipole needn't follow from the mean Born charges, since their principal values run from 2.51 to 5.74 for V and from −5.94 to −0.44 for O.", "The remaining notes are on the crystal's structure and ground state.", "The crystal's relaxation moved far from the starting structure.", "The crystal lies 55 meV per atom above another structure of this formula, one from our own calculations in space group P4/n.", "Another structure of this formula, a measured one (COD 2020756) in space group Pmmn, lies 42 meV per atom below the crystal."]}, "run_times": {"this_property": ["r²SCAN+rVV10 finite-difference Γ-point phonons with their ground state (28 atoms, 24 k-points): 2.0 min on 16 vCPUs (AMD EPYC).", "r²SCAN DFPT permittivity and Born charges with their ground state (28 atoms, 24 k-points, further k-points of its own for the field's response): 23 s on 16 vCPUs (AMD EPYC).", "Together these used 38 vCPU-minutes."]}}